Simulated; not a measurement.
{"formula": "BiI3", "space_group": "R-3", "property": "point defect", "of": {"defect": "Se on I's site"}, "method": {"name": "r²SCAN+rVV10 supercell at one k-point, searched from several starting structures in PBEsol, corrected for its size, and set against HSE06's band edges", "program": "VASP 6.6.1, with our DFT code for the band edges and the permittivity, and pydefect 0.10.1 for the correction", "known_error": "Twenty-four acceptors' levels were 0.26 eV from measured ones on average, and mostly too deep, and localised holes were up to 0.8 eV too deep; formation energies were 0.5 eV off for Schottky and Frenkel pairs, nearly all in halides, and a like calculation of neutral oxygen vacancies was 0.8 eV off."}, "notes": ["Charges from +3 to −1 were calculated, in a supercell of 48 atoms whose images lie 13.5 Å apart. There, at one mean-value k-point, away from Γ, VASP relaxed 20 defect structures with PBEsol, and then, with r²SCAN+rVV10, the best at each charge that the defect held. A relaxation stops, often at its first step in the second functional, once it is predicted to gain under 4 meV more in the first or 8 meV in the second, and that gain is counted. One that runs out of steps may have up to 50 meV left. The size correction (after Kumagai and Oba) uses a static permittivity of 6.1 to 16.1 by axis.", "The remaining notes are on the crystal's structure and ground state.", "Without spin–orbit coupling, the gap in r²SCAN+rVV10 of a compound of Pb, Bi or Po can be far wider than the real one, as it is in PbTe and Bi₂Te₃.", "With spin–orbit coupling a gap in r²SCAN+rVV10 is usually too narrow, so it needn't be nearer the real one than the gap without."], "caution": "Some of these results are doubtful; see the notes after them.", "values": {"host_band_gap_eV": 3.08, "stable_charges": [3, 0, -1], "transition_levels": [{"charges": "+3/0", "above_valence_band_eV": null, "below_conduction_band_eV": null}, {"charges": "0/-1", "above_valence_band_eV": 1.02, "below_conduction_band_eV": 2.06, "kind": "hole localised at the defect"}], "formation_energy_with_fermi_level_at_valence_band_top_eV": {"+3": -0.07, "+2": 0.7, "+1": 1.11, "0": 1.22, "-1": 2.24}, "formation_energy_with_fermi_level_in_mid_gap_eV": 0.7, "growth_for_these_energies": {"chemical_potentials_from_elements_at_0_K_eV": {"Se": -0.79, "I": -0.68}, "in_equilibrium_with": ["elemental Bi", "solid BiSeI from the Materials Project"]}, "unpaired_electrons": {"+3": 0, "0": 1, "-1": 0}, "capture_of_a_carrier": {"charge_before": 0, "captures": "electron", "zero_phonon_line_eV": 2.06, "relaxation_energy_eV": 0.59, "mean_phonon_energy_meV": 14, "huang_rhys_factor": 40.8, "classical_barrier_to_nonradiative_capture_eV": 0.92, "emission_peak_if_radiative_eV": 1.48, "emission_width_at_300_K_eV": 0.42}}, "structure": {"cell": {"a": 7.55, "c": 20.871}, "sites": [["Bi", "6c", 0, 0, 0.1666], ["I", "18f", 0.0033, 0.3353, 0.9198]], "relaxed_in": "r²SCAN+rVV10", "starting_structure": "a measured one from the Crystallography Open Database"}, "ground_state": {"method": "r²SCAN+rVV10", "program": "our DFT code", "energy_above_hull_meV_per_atom": 0, "magnetic_order": "none"}, "notes_on_the_results": {"notes": ["Aligned by the mean electrostatic potential, HSE06's valence-band top lies 0.26 eV below r²SCAN+rVV10's, and its conduction-band bottom 0.11 eV above r²SCAN+rVV10's, whose gap is 2.71 eV with the supercell's settings. These values leave out spin–orbit coupling, which narrows the ground state's gap by 1.22 eV. Unless it is said below, a deep level stays put while those edges move, so its depth changes by that edge's shift.", "The level (+3/0) isn't settled, since if the localised hole comes out too deep, it comes out too near the valence band. The crossing (+3/−1) doesn't depend on that, and lies 0.58 eV above the valence-band top. At the level (0/−1) the hole is localised on a single Se (one with 2 Bi neighbours). Its energy is taken from the orbital that it empties, in the distorted cell with that orbital filled, since r²SCAN would spread it out, and moves with the valence-band top from r²SCAN to HSE06.", "At a charge of −1, it has 2 Bi at 2.70 Å, where I had 2 Bi at 3.09 Å. At a charge of +3, it has 4 I at 2.81 to 2.87 Å, where I had 2 Bi at 3.09 Å (of which 2 Bi are now 3.69 to 5.57 Å away), and lies 2.7 Å off the site. At a charge of 0 the defect has the localised hole. 80% of its orbital is on one Se, with 6% on one I nearby. The Se's 2 bonds to Bi, of 2.70 Å, lengthen by 0.17 Å. The Se moves 0.23 Å relative to those neighbours.", "At a charge of +1 it or the atoms near it can rearrange, but the best such structure that was found misses being stable by 0.32 eV where it comes nearest: it has 1 I at 2.55 Å and 1 Bi at 2.93 Å, where I had 2 Bi at 3.09 Å (of which 1 Bi is now 3.47 Å away), and lies 0.5 Å off the site, and one I atom has moved 1.2 Å towards the defect's site.", "By these energies the crystal can't form from I₂ at 1000 K and 1 bar (−1.06 eV for I), so the growth that needs the least of that gas is taken, whether or not it is the best.", "At a charge of 0 the defect can capture an electron from the conduction-band bottom, which frees 2.06 eV. The atoms then move, by 6.9 amu^½ Å in mass-weighted distance, and give 0.59 eV to phonons, so the emission peaks at 1.48 eV. Of that relaxation, 0.14 eV is the correction for the cell's size, mostly for the ions' polarisation beyond it. The motion and its forces are only those within the cell. By the forces that set off that motion, the phonons' mean energy is 14 meV, and so the Huang–Rhys factor is 41. That makes the band 0.22 eV wide at half its height in the cold, and 0.42 eV at 300 K. The two states' parabolas cross 0.92 eV up, which is the classical barrier to capture without light. Any error in HSE06's gap passes into these energies. Stiff modes rule the phonons' mean energy, so the Huang–Rhys factor is a lower bound. The electron is taken from its band's edge, though by this method it first traps itself in this crystal, by 0.33 eV, which would lower the zero-phonon line by as much. In our tests in GaN, this method's emission peaks were 0.15 to 0.9 eV too low.", "At a charge of +3 at least one starting structure didn't settle, or rearranged the whole cell, and is left out.", "By this method a hole also traps itself in the perfect crystal, by 0.25 eV, so no more than the rest of its depth binds it to the defect.", "These numbers aren't settled, and are only for information. Counted from the valence-band top, the runs put the level (+3/0) at 0.43 eV.", "With the Fermi level less than 0.02 eV above the valence-band top, or less than 0.84 eV below the conduction-band bottom, its energy is below zero, so it would form until it had pushed the Fermi level back.", "At a charge of +3 it has moved so far that it is really an interstitial beside a vacancy. Only the nearest neighbours are listed, so longer bonds may be left out. In such a compound of Bi, HSE06's gap may be too wide as well as too narrow, and the levels' depths err with it. The edges' error also passes into the formation energies of charged states, and of those with a shallow or localised carrier."]}, "run_times": {"this_property": ["Our DFT code, r²SCAN single point, 2 runs (8 atoms): 5 s (3×3×3 k-mesh) and 10 s (5×5×5 k-mesh) on 4 vCPUs (AMD EPYC).", "Our DFT code, r²SCAN single point with band energies, 3 runs (8 atoms, 3×3×3 k-mesh): from 9 s (bands at 25 k-points) to 12 s (bands at 52 k-points) on 4 vCPUs (AMD EPYC), summing to 32 s.", "Our DFT code, HSE06 single point with band energies (8 atoms, 3×3×3 k-mesh, bands at 4 k-points): 55 s on 16 vCPUs (AMD EPYC).", "Our DFT code, r²SCAN single point with band energies (8 atoms, 4×4×4 k-mesh, bands at 4 k-points): 13 s on 4 vCPUs (AMD EPYC).", "Our DFT code, r²SCAN DFPT Γ-point phonons, permittivity and Born charges with their ground state (8 atoms, 4×4×4 k-mesh, further k-points of its own for the field's response): 80 s on 4 vCPUs (AMD EPYC 9R45).", "pydefect, finite-size charge corrections, 31 runs: 2 to 4 s each on 4 vCPUs, summing to 77 s.", "Its runs, timed or not, include those on the perfect crystal, and any on an element, but not those behind its hull of competing phases."]}}